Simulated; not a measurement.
{"formula": "Ca2MgIn8", "space_group": "P4/mmm", "property": "plasma frequency and Fermi velocity", "method": {"name": "r²SCAN", "program": "The DFT code and BoltzTraP2 26.3.1", "known_error": "In our tests on 28 metals, its plasma frequencies missed the measured ones by 13% in the median and were mostly too high, most of all in the magnets Fe and FeSn, at 1.7 and 2.6 times the measured."}, "notes": ["BoltzTraP2 interpolated the bands from 3200 irreducible k-points. The sums over the Fermi surface are at 300 K, without spin–orbit coupling. The plasma frequency is Drude's, unscreened. All electrons are taken to have one mean free path λ, which isn't calculated. Correlations that make electrons heavier are left out."], "structure": {"cell": {"a": 4.871, "c": 12.107}, "sites": [["Ca", "2g", 0, 0, 0.316], ["Mg", "1a", 0, 0, 0], ["In", "2e", 0, 0.5, 0.5], ["In", "2h", 0.5, 0.5, 0.3096], ["In", "4i", 0, 0.5, 0.1356]], "relaxed_in": "r²SCAN", "starting_structure": "a calculated one from the Alexandria database"}, "values": {"plasma_frequency_eV": 5.81, "rms_fermi_velocity_1e5_m_per_s": 9.14, "resistivity_times_mean_free_path_1e-16_ohm_m2": 14.0, "lowest_plasma_frequency_eV": 5.74, "highest_plasma_frequency_eV": 5.95, "resistivity_times_mean_free_path_along_best_axis_1e-16_ohm_m2": 13.1, "resistivity_times_mean_free_path_along_worst_axis_1e-16_ohm_m2": 14.6}, "ground_state": {"method": "r²SCAN", "program": "dft", "energy_above_hull_meV_per_atom": 51, "magnetic_order": "none"}, "notes_on_the_results": {"notes": ["The plasma frequency is 5.74 eV in the ab plane and 5.95 along c, with a root mean square of 5.81. On their own k-mesh, these sums have 0.40 states per eV and atom at the Fermi level.", "The resistivity times λ is 14.6 × 10⁻¹⁶ Ω m² in the ab plane and 13.1 along c, with a harmonic mean of 14.0."]}, "run_times": {"this_property": ["r²SCAN single point with band energies (11 atoms, 192 k-points, bands at 40 k-points): 25 s on 4 vCPUs (AMD EPYC).", "r²SCAN single point with band energies, 11 runs (11 atoms, 192 k-points): from 11 s (bands at 84 k-points) to 63 s (bands at 1,600 k-points) on 16 vCPUs (AMD EPYC), summing to 5.1 min.", "BoltzTraP2, band interpolation and Boltzmann transport, 5 runs (11 atoms, 7 bands): from 7 s (40 irreducible k-points) to 22 s (1,245 irreducible k-points) on 4 vCPUs (AMD EPYC), summing to 53 s.", "BoltzTraP2, band interpolation and Boltzmann transport (11 atoms, 7 bands, 3,200 irreducible k-points): 63 s on 32 vCPUs (AMD EPYC).", "Together these used 2.0 vCPU-hours."]}}